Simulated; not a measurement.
{"formula": "Ta2Pt3Se8", "space_group": "Pbam", "property": "point defect", "of": {"defect": "Pt vacancy", "site": ["Pt", "2a", 0, 0, 0]}, "method": {"name": "HSE06 supercell at one k-point, with the atoms held where r²SCAN left them after a search in PBEsol, and corrected for its size", "program": "VASP 6.6.1, with our DFT code for the band gap and the permittivities, our DFT code for the step to the valence-band top, and pydefect 0.10.1 for the correction", "known_error": "This sort of defect wasn't checked systematically, but donors' levels deeper than 0.1 eV were 0.3 eV from measured ones on average, and anion vacancies' 0.5 eV. Any check of this hybrid's levels against measurement, here or in the notes, used r²SCAN's step from the supercell's highest filled level to the valence-band top. None was repeated with the hybrid's own step, which is used here. That step is calculated in our DFT code, and is taken to be the same in VASP."}, "notes": ["Each charge's spin was chosen at a k-point that splits degenerate levels, and in PBEsol unless another came close there, so a higher one may be the true one."], "caution": "Some of these results are doubtful; see the notes after them.", "values": {"host_band_gap_eV": 1.17, "stable_charges": null, "transition_levels": [{"charges": "+2/0", "above_valence_band_eV": null, "below_conduction_band_eV": null}, {"charges": "0/-1", "above_valence_band_eV": 0.68, "below_conduction_band_eV": 0.48}, {"charges": "-1/-2", "above_valence_band_eV": 0.91, "below_conduction_band_eV": 0.26}]}, "structure": {"cell": {"a": 11.07, "b": 15.297, "c": 3.587}, "sites": [["Pt", "2a", 0, 0, 0], ["Pt", "4g", 0.1441, 0.2778, 0], ["Ta", "4h", 0.2006, 0.8749, 0.5], ["Se", "4g", 0.0308, 0.8418, 0], ["Se", "4g", 0.2216, 0.9996, 0], ["Se", "4h", 0.0667, 0.3747, 0.5], ["Se", "4h", 0.2347, 0.7085, 0.5]], "relaxed_in": "r²SCAN", "starting_structure": "a calculated one from the Materials Project"}, "ground_state": {"method": "r²SCAN", "program": "our DFT code", "energy_above_hull_meV_per_atom": 0, "magnetic_order": "none"}, "notes_on_the_results": {"notes": ["Charges from +2 to −2 were calculated, in a supercell of 78 atoms whose images lie 10.8 Å apart. There, at one mean-value k-point, away from Γ, VASP relaxed 30 defect structures with PBEsol, and then, with r²SCAN, the best at each charge that the defect held. A relaxation stops, often at its first step in the second functional, once it is predicted to gain under 4 meV more in the first or 8 meV in the second, and that gain is counted. One that runs out of steps may have up to 50 meV left. The size correction (after Kumagai and Oba) uses a static permittivity of 11.7 to 18.6 by axis. Of two sites it is on the one that is lowest at a charge of −2, by 0.68 eV in PBEsol. Its other charges were started only there, and on another site its levels may differ.", "VASP then ran HSE06 on five of the defect's structures and on the perfect cell, with the atoms held. Those are the states that were stable in r²SCAN or might become so, and the hybrid hasn't tested any other charge. The valence-band top is the perfect cell's highest level, moved by HSE06's own step from its k-point to the true top, and the gap of 1.2 eV is HSE06's by our DFT code. These values leave out spin–orbit coupling, which narrows the ground state's gap by 0.05 eV. The step from the perfect cell's highest filled level to the valence-band top is 0.12 eV, by two HSE06 runs in our DFT code on r²SCAN's structures: the perfect supercell at its one k-point, and the crystal's own cell on a k-mesh. Having only one k-point shifts that level, usually downwards through the exact exchange, and counting the step from it cancels that error.", "A carrier that is widely spread in r²SCAN isn't shown to be localised in the hybrid. In so small a cell its exchange with itself and the size correction then make its level too deep, so that isn't settled.", "A hybrid can put a charge's structures and spins in another order than r²SCAN does, and tends to favour bonds between anions. So any other one that r²SCAN had relaxed was to be repeated too, if by r²SCAN's differences of energy it would come within 0.2 eV of being stable in HSE06, or within 0.8 eV where it has more such bonds than r²SCAN's choice. None came so near.", "As the Fermi level rises through the gap, the defect's charge seems to go from +2 to 0, then −1, then −2. (+2/0) isn't settled, and came out 0.42 eV above the valence-band top and 0.75 eV below the conduction-band bottom. It takes more than one electron at once, but there the charge +1 lies 0.07 eV higher, so near that a negative U isn't shown. (0/−1) lies 0.68 eV above the valence-band top and 0.48 eV below the conduction-band bottom. (−1/−2) lies 0.91 eV above the valence-band top and 0.26 eV below the conduction-band bottom.", "At a charge of −2, its 4 nearest Se (at first 2.45 Å away) move about 0.05 Å inwards. At a charge of −1, with one unpaired electron and 64% of the atoms' spin on four Se, its 4 nearest Se (at first 2.45 Å away) move about 0.1 Å inwards. At a charge of 0, with two unpaired electrons and 61% of the atoms' spin on four Se, its 4 nearest Se (at first 2.45 Å away) move about 0.15 Å inwards. At a charge of +2, its 4 nearest Se (at first 2.45 Å away) move by 0.1 to 0.5 Å inwards.", "At a charge of 0 or above, the vacancy's holes can bond the anions around it in many ways. So further starting structures brought those anions together, or moved one towards the empty site. The most promising new structures, if any, were also relaxed in r²SCAN, and count where it finds them clearly lower. A still lower one isn't ruled out. This method has missed carriers that trap themselves on low-spin Co in its oxides, so it may miss one on Pt here, and a level near a band edge may in truth be deeper. That near the conduction-band bottom, and at so high a charge, (−1/−2) may not lie in the gap at all, given the error of the correction for the cell's size.", "The charge −1 is stable by only 0.11 eV, which is within this method's error, so it may not be stable at all.", "The remaining notes are on the crystal's structure and ground state.", "At its size, the gap in r²SCAN is typically 20 to 40% too narrow, by our tests, and can be under half the real one."]}, "run_times": {"this_property": ["Our DFT code, r²SCAN single point (26 atoms, 20 k-points): 24 s on 4 vCPUs (AMD EPYC).", "Our DFT code, HSE06 single point with band energies (26 atoms, 24 k-points, bands at 2 k-points): 5.2 min on 32 vCPUs (AMD EPYC).", "Our DFT code, HSE06 single point (26 atoms, 24 k-points): 4.2 min on 32 vCPUs (AMD EPYC).", "Our DFT code, r²SCAN single point with band energies (26 atoms, 32 k-points, bands at 4 k-points): 42 s on 4 vCPUs (AMD EPYC).", "Our DFT code, r²SCAN DFPT Γ-point phonons, permittivity and Born charges with their ground state (26 atoms, 40 k-points, further k-points of its own for the field's response): 15 s on one H100 GPU.", "pydefect, finite-size charge corrections, 30 runs: 2 to 3 s each on 4 vCPUs, summing to 77 s.", "Our DFT code, HSE06 single point of the perfect supercell for the step to the valence-band top (78 atoms, 1 k-point): 1.7 min on 16 vCPUs (Intel Xeon).", "Our DFT code, HSE06 single point with band edges for the step to the valence-band top (26 atoms, 42 k-points): 2.8 min on 16 vCPUs (Intel Xeon).", "Its runs, timed or not, include those on the perfect crystal, and the semilocal search for the defect's structures."]}}